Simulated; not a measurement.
{"formula": "Cs2SiAs2", "space_group": "Ibam", "property": "orbital make-up of the electronic states", "method": {"name": "r²SCAN+rVV10, with Löwdin's projections of the states", "program": "our DFT code", "known_error": "In our tests on 61 crystals, our DFT code and VASP agreed within 0.05 eV on a centre and 1 point on a share nine times in ten, but another choice of orbitals often changes a share by 10 to 60% of itself, and typically moves a centre by 0.1 eV, or by 0.3 for an early metal's d and 0.7 for a metal's p."}, "notes": ["Our DFT code projects the states on free atoms' orbitals, made orthogonal by Löwdin's method, and our own script averages over energy, so counts and shares are approximate.", "A shell's centre is the mean energy of the middle 80% of its filled states, over all its element's atoms, and its marks are the means around their 10% and 90% points. Its count includes its share of the bonds, so a formally empty shell has one too.", "Energies are from the valence-band top, and states are counted down to −17 eV. A shell may have gaps between its marks, so its centre is a mean and needn't be a level. Weight in a distant band can pull a mark far out, and the centre too.", "The shares of the highest filled and the lowest empty state are means over any states that are degenerate with them. Those within 0.3 eV can differ, since a flatter band nearby can outweigh that state.", "The empty d shell of Cs isn't projected on, so the other atoms' shares take in part of that weight.", "These states are calculated without spin–orbit coupling, which would split Cs 5p.", "The remaining notes are on the crystal's structure and ground state.", "The gap in r²SCAN+rVV10 is typically 20 to 30% too narrow, by our tests."], "caution": "Some of these results are doubtful; see the notes after them.", "structure": {"cell": {"a": 7.54, "b": 14.451, "c": 6.415}, "sites": [["Cs", "8j", 0.163, 0.3531, 0], ["Si", "4a", 0, 0, 0.25], ["As", "8j", 0.1564, 0.0911, 0]], "relaxed_in": "r²SCAN+rVV10", "starting_structure": "a measured one from the Crystallography Open Database"}, "values": {"filled_shells": {"Cs 5p": {"electrons_per_atom": 5.9, "centre_eV": -9.64, "lower_mark_eV": -10.2, "upper_mark_eV": -9.3}, "Si 3p": {"electrons_per_atom": 2.5, "centre_eV": null, "lower_mark_eV": null, "upper_mark_eV": -1.9}, "As 4s": {"electrons_per_atom": 1.7, "centre_eV": -10.12, "lower_mark_eV": -12.6, "upper_mark_eV": -5.0}, "As 4p": {"electrons_per_atom": 4.1, "centre_eV": -2.15, "lower_mark_eV": -5.9, "upper_mark_eV": -0.6}}, "shares_within_0.3_eV_of_the_valence_band_top_percent": {"As 4p": 95, "the rest": 5}, "shares_within_0.3_eV_of_the_conduction_band_bottom_percent": {"As 4p": 29, "Si 3p": 6, "As 4s": 1, "the rest": 64}, "shares_of_the_highest_filled_state_percent": {"As 4p": 97, "the rest": 3}, "shares_of_the_lowest_empty_state_percent": {"As 4p": 25, "Si 3p": 4, "the rest": 71}}, "ground_state": {"method": "r²SCAN+rVV10", "program": "our DFT code", "energy_above_hull_meV_per_atom": 0, "magnetic_order": "none"}, "notes_on_the_results": {"notes": ["Part of Si 3p lies far down, among the s bands, which pull its lower mark down to −11.2 eV, and can pull its centre too, which comes out at −4.98 eV, so neither is given as a value.", "The highest energy at which Cs 5p holds most of the states is −9.13 eV, and the next band begins 1.25 eV above that.", "The rest of the states lies in shells that aren't named, such as most elements' outer s, or in no orbital, as between the atoms. At the conduction-band bottom it is so large that the named shells are a poor description. Most metals' empty p shells aren't projected on, so their neighbours' counts and shares take in part of that weight."]}, "run_times": {"this_property": ["Our DFT code, r²SCAN+rVV10 single point with density of states (10 atoms, 5×5×5 k-mesh, 10×10×10 k-mesh for the density of states): 38 s on 16 vCPUs (AMD EPYC)."]}}